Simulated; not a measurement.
{"formula": "LiInSe2", "space_group": "I-42d", "property": "relaxed structure and formation energy", "method": {"name": "r²SCAN+rVV10", "program": "dft", "known_error": "On compounds with a large volume per atom in our tests, it missed measured formation enthalpies by 0.06 eV per atom and volumes by 1.7% on average. Its competing phases and elements may have used one too. Put on one zero, their energies agreed within 0.13 meV per atom in nine of ten, but about one magnetic run in fifty ended in another state."}, "notes": ["A learned potential took the relaxation's first steps, and DFT finished it. No distortion of lower symmetry was looked for, except any that an order of spins or orbitals brings, so the crystal may be unstable against one.", "The hull is built from a list of measured and predicted phases of these elements, in the same method. Most of those were relaxed by a learned potential and then loosely by DFT, which in a few left the potential's cell as it was.", "The formation energy is relative to bcc Li, fcc In and trigonal Se.", "The gap in r²SCAN+rVV10 is typically 20 to 30% too narrow, by our tests."], "structure": {"cell": {"a": 5.948, "c": 11.687}, "sites": [["Li", "4a", 0, 0, 0], ["In", "4b", 0, 0, 0.5], ["Se", "8d", 0.241, 0.25, 0.125]], "relaxed_in": "r²SCAN+rVV10", "before_relaxation": {"source": "a calculated one from the Materials Project", "space_group": "I-42d", "cell": {"a": 5.981, "c": 11.762}, "sites": [["Li", "4a", 0, 0, 0], ["In", "4b", 0, 0, 0.5], ["Se", "8d", 0.2426, 0.25, 0.125]]}}, "values": {"formation_energy_eV_per_atom": -1.027, "energy_above_hull_meV_per_atom": 0, "cohesive_energy_eV_per_atom": 3.44, "band_gap_eV": 2.11, "gap_is_direct": true, "least_direct_gap_eV": 2.11, "density_g_per_cm3": 4.49, "volume_Å3_per_atom": 25.84, "magnetic_order": "none", "dimensions_of_bonding": 3, "is_polar": false, "nearest_neighbours_Å": {"Li–Se": 2.53, "In–Se": 2.59}, "neighbours": {"Li": "4 Se at 2.53 Å [LiSe₄ tetrahedron]", "In": "4 Se at 2.59 Å [InSe₄ tetrahedron]", "Se": "2 Li at 2.53 Å and 2 In at 2.59 Å"}, "lowest_mixture_of_other_formulas": [{"formula": "LiIn5Se8", "space_group": "F-43m", "share_of_atoms": 0.7, "formation_energy_eV_per_atom": -0.779, "structure_is_from": "Alexandria"}, {"formula": "Li2Se", "space_group": "Fm-3m", "share_of_atoms": 0.3, "formation_energy_eV_per_atom": -1.42, "structure_is_from": "the Materials Project"}], "energy_above_that_mixture_meV_per_atom": -55}, "measured": ["Measured on LiInSe2 (orthorhombic, Pna21): band gap 2.86 eV (direct).", "Measured on LiInSe2 (Pna21): band gap 2.83 eV (300 K, UV-vis-NIR transmission).", "Measured on LiInSe2 (Pna21): band gap 2.83 eV (298 K).", "Measured on LiInSe2 (Pna21): band gap 2.85 eV.", "Measured on LiInSe2 (Pna21): band gap 2.86 eV.", "Measured on LiInSe2 (orthorhombic, Pna21): density 4.47 g/cm³."], "notes_on_the_results": {"notes": ["Through its 4 Se, Li shares corners with 4 Li (Li–Se–Li 111°) and 8 In. Through its 4 Se, In shares corners with 8 Li and 4 In (In–Se–In 107°).", "Another structure of this formula, one from the Materials Project in space group Pna2_1, lies 1 meV per atom above the crystal, which counts as a tie, and has nearly the same volume.", "The relaxed crystal is itself among the listed phases, one from the Materials Project, and the Materials Project or the COD lists a sample in its space group.", "No moments survive from a start with parallel spins.", "The band gap is direct, at Γ."]}, "run_times": {"relaxation_and_ground_state": ["r²SCAN+rVV10 single point, 2 runs (8 atoms): 7 s (75 k-points, spin-polarised) and 8 s (200 k-points) on 4 vCPUs (AMD EPYC 9R45).", "r²SCAN+rVV10 relaxation (8 atoms, 75 k-points, 6 steps): 15 s on 4 vCPUs (Intel Xeon 6975P-C).", "r²SCAN+rVV10 single point with band energies, 2 runs (8 atoms, 75 k-points): 7 s (bands at 3 k-points) and 9 s (bands at 49 k-points) on 4 vCPUs.", "Together these used 3.1 vCPU-minutes."]}}